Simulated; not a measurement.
{"formula": "BaRuIrB2", "space_group": "I-4m2", "property": "plasma frequency and Fermi velocity", "method": {"name": "r²SCAN", "program": "The DFT code and BoltzTraP2 26.3.1", "known_error": "In our tests on 28 metals, its plasma frequencies missed the measured ones by 13% in the median and were mostly too high, most of all in the magnets Fe and FeSn, at 1.7 and 2.6 times the measured."}, "notes": ["BoltzTraP2 interpolated the bands from 210 irreducible k-points. The sums over the Fermi surface are at 300 K, without spin–orbit coupling. The plasma frequency is Drude's, unscreened. All electrons are taken to have one mean free path λ, which isn't calculated. Correlations that make electrons heavier are left out."], "structure": {"cell": {"a": 4.006, "c": 11.219}, "sites": [["Ba", "2a", 0, 0, 0], ["Ru", "2c", 0, 0.5, 0.25], ["Ir", "2d", 0, 0.5, 0.75], ["B", "4e", 0, 0, 0.3063]], "relaxed_in": "r²SCAN", "starting_structure": "a calculated one from the Open Quantum Materials Database"}, "values": {"plasma_frequency_eV": 3.49, "rms_fermi_velocity_1e5_m_per_s": 3.81, "resistivity_times_mean_free_path_1e-16_ohm_m2": 17.9, "lowest_plasma_frequency_eV": 1.37, "highest_plasma_frequency_eV": 4.17, "resistivity_times_mean_free_path_along_best_axis_1e-16_ohm_m2": 12.7, "resistivity_times_mean_free_path_along_worst_axis_1e-16_ohm_m2": 105}, "ground_state": {"method": "r²SCAN", "program": "dft", "energy_above_hull_meV_per_atom": 0, "magnetic_order": "none"}, "notes_on_the_results": {"notes": ["The plasma frequency is 4.17 eV in the ab plane and 1.37 along c, with a root mean square of 3.49. On their own k-mesh, these sums have 0.58 states per eV and atom at the Fermi level.", "The resistivity times λ is 12.7 × 10⁻¹⁶ Ω m² in the ab plane and 105 along c, with a harmonic mean of 17.9."]}, "run_times": {"this_property": ["r²SCAN single point with band energies, 3 runs (5 atoms, 512 k-points): from 12 s (bands at 89 k-points) to 29 s (bands at 320 k-points) on 4 vCPUs (AMD EPYC), summing to 58 s.", "BoltzTraP2, band interpolation and Boltzmann transport, 2 runs (5 atoms, 3 bands): 3 s (89 irreducible k-points) and 4 s (210 irreducible k-points) on 4 vCPUs (Intel Xeon).", "Together these used 4.3 vCPU-minutes."]}}